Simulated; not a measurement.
{"formula": "CrRh2Te4", "space_group": "C2/m", "property": "phonon spectrum", "method": {"name": "harmonic phonons by finite displacements in r²SCAN", "program": "The DFT code for the forces and phonopy 4.13 for the interpolation, with our own scripts for the force constants and sums", "known_error": "In our tests on crystals that r²SCAN makes magnetic metals, the highest optical frequency at Γ, without any longitudinal shift, was typically 4% from the measured one and at worst 19% (12 crystals), but it gave a stable ferromagnet (hcp Co) a large imaginary mode in two programs."}, "notes": ["The force constants are from frozen waves at 14 distinct wavevectors, on a superlattice that is at least 16 Å across.", "The electrons are smeared by 0.15 eV, which weakens any anomaly that comes from the Fermi surface.", "The sums over the modes are given whether or not the crystal survives to each temperature, and leave out anharmonicity, thermal expansion, the electrons' part and the spins' part.", "The k-points can move a metal's low modes far: in our tests a denser mesh raised one by half in one metal, and made a large imaginary one real in another.", "An instability that the Fermi surface causes between the calculated wavevectors could be missed, as could a weak one to a uniform strain.", "The Debye temperature is that of a Debye spectrum with the same mean frequency, and can lie far from the usual one, which rests on the sound waves.", "The dispersion's lines are in the reciprocal axes of the conventional cell, and run from Γ up to the wave that doubles the primitive cell. A point with * is interpolated, which is least sure for the lowest branches, and can make a real mode imaginary.", "Wavevectors q are in the reciprocal axes of the conventional cell.", "The values leave out spin–orbit coupling.", "The remaining notes are on the crystal's structure and ground state.", "A non-collinear magnetic order, of which none was calculated, may be lower.", "r²SCAN can give a metal moments that are too large, or that the real one lacks, and can choose the wrong order."], "values": {"has_imaginary_modes": false, "highest_frequency_cm-1": 213, "optical_frequencies_at_gamma_cm-1": [74, 83, 93, 96, 117, 129, 131, 136, 143, 150, 171, 172, 178, 184, 185, 190, 192, 209], "frequencies_at_zone_boundary_cm-1": {"q = (1, 0, 1/2)": [34, 49, 56, 65, 79, 89, 98, 114, 124, 128, 133, 143, 152, 164, 176, 178, 183, 183, 190, 198, 206], "q = (1, 0, 0)": [42, 43, 55, 86, 87, 97, 100, 108, 113, 121, 126, 150, 157, 176, 179, 181, 188, 188, 193, 193, 213], "q = (0, 0, 1/2)": [45, 54, 58, 62, 84, 89, 100, 117, 120, 130, 131, 147, 148, 167, 175, 177, 190, 190, 192, 198, 212], "q = (1/2, 1/2, 0)": [72, 75, 88, 98, 99, 109, 114, 121, 125, 134, 135, 146, 158, 169, 171, 173, 180, 183, 184, 190, 210], "q = (1/2, 1/2, 1/2)": [75, 83, 83, 87, 91, 109, 110, 114, 123, 130, 141, 151, 161, 172, 173, 176, 179, 184, 186, 191, 211]}, "dispersion_cm-1": {"(ζ, 0, 0)": {"ζ = 0": [0, 0, 0, 74, 83, 93, 96, 117, 129, 131, 136, 143, 150, 171, 172, 178, 184, 185, 190, 193, 209], "ζ = 1/4*": [16, 16, 21, 76, 84, 93, 96, 116, 128, 130, 136, 139, 155, 172, 173, 179, 183, 184, 191, 194, 210], "ζ = 1/2": [29, 30, 39, 82, 86, 93, 95, 114, 123, 125, 131, 142, 160, 173, 176, 180, 183, 185, 192, 195, 212], "ζ = 3/4*": [39, 39, 51, 87, 87, 96, 96, 111, 116, 122, 128, 147, 159, 175, 179, 180, 186, 187, 193, 195, 213], "ζ = 1": [42, 43, 55, 86, 87, 97, 100, 108, 113, 121, 126, 150, 157, 176, 179, 181, 188, 188, 193, 193, 213]}, "(0, ζ, 0)": {"ζ = 0": [0, 0, 0, 74, 83, 93, 96, 117, 129, 131, 136, 143, 150, 171, 172, 178, 184, 185, 190, 193, 209], "ζ = 1/4*": [40, 52, 78, 85, 100, 104, 116, 123, 127, 128, 136, 137, 152, 169, 171, 179, 180, 181, 192, 192, 208], "ζ = 1/2": [72, 74, 93, 93, 98, 110, 111, 122, 128, 129, 137, 146, 160, 166, 169, 176, 181, 183, 183, 191, 210], "ζ = 3/4*": [43, 62, 70, 86, 93, 97, 105, 109, 121, 124, 139, 150, 153, 166, 177, 179, 182, 185, 188, 189, 211], "ζ = 1": [42, 43, 55, 86, 87, 97, 100, 108, 113, 121, 126, 150, 157, 176, 179, 181, 188, 188, 193, 193, 213]}, "(0, 0, ζ)": {"ζ = 0": [0, 0, 0, 74, 83, 93, 96, 117, 129, 131, 136, 143, 150, 171, 172, 178, 184, 185, 190, 193, 209], "ζ = 1/8*": [15, 17, 27, 71, 82, 94, 96, 119, 128, 129, 137, 142, 152, 170, 172, 179, 183, 184, 191, 194, 209], "ζ = 1/4*": [28, 32, 52, 66, 78, 95, 98, 119, 126, 129, 135, 142, 152, 168, 174, 178, 184, 186, 191, 196, 210], "ζ = 3/8*": [39, 47, 59, 71, 72, 93, 100, 117, 125, 130, 131, 144, 151, 167, 176, 176, 188, 189, 192, 197, 211], "ζ = 1/2": [45, 54, 58, 62, 84, 89, 100, 117, 120, 130, 131, 147, 148, 167, 175, 177, 190, 190, 192, 198, 212]}}, "density_of_states": {"bin_width_cm-1": 20, "percent_of_modes": [0, 2, 5, 8, 12, 11, 15, 9, 15, 19, 5]}, "mean_frequency_cm-1": 135, "mean_frequency_by_element_cm-1": {"Cr": 163, "Rh": 151, "Te": 121}, "debye_temperature_of_the_mean_frequency_K": 260, "widest_gap_cm-1": 8, "branch_groups": [{"branches": 20, "range_cm-1": [0, 198], "kinetic_energy_percent": {"Te": 59, "Rh": 29, "Cr": 12}}, {"branches": 1, "range_cm-1": [206, 213], "kinetic_energy_percent": {"Cr": 67, "Te": 20, "Rh": 14}}], "zero_point_energy_meV_per_atom": 25.2, "vibrational_free_energy_meV_per_atom": {"50 K": 24, "100 K": 20, "200 K": -3, "298 K": -37, "600 K": -186, "1000 K": -443}, "vibrational_entropy_J_per_K_mol_atoms": {"50 K": 4.6, "100 K": 14.1, "200 K": 28.6, "298 K": 38.0, "600 K": 55.1, "1000 K": 67.7}, "isochoric_heat_capacity_J_per_K_mol_atoms": {"50 K": 9.1, "100 K": 18.1, "200 K": 22.9, "298 K": 24.0, "600 K": 24.7, "1000 K": 24.9}, "isochoric_specific_heat_at_298_K_J_per_g_K": 0.219, "mean_on_site_force_constant_N_per_m": {"Cr": 86, "Rh": 152, "Te": 123}, "rms_displacement_along_one_axis_at_298_K_Å": {"Cr": 0.095, "Rh": 0.083, "Te": 0.086}, "rms_displacement_along_one_axis_at_0_K_Å": {"Cr": 0.047, "Rh": 0.036, "Te": 0.036}, "rms_displacement_by_axis_at_298_K_Å": {"Cr": {"a": 0.088, "b": 0.097, "c": 0.1}, "Rh": {"a": 0.089, "b": 0.079, "c": 0.076}, "Te": {"a": 0.091, "b": 0.082, "c": 0.081}}}, "structure": {"cell": {"a": 13.431, "b": 4.037, "c": 7.032, "beta": 120.96}, "sites": [["Cr", "2a", 0, 0, 0], ["Rh", "4i", 0.2529, 0, 0.2632], ["Te", "4i", 0.1334, 0, 0.4688], ["Te", "4i", 0.3666, 0, 0.0343]], "relaxed_in": "r²SCAN", "starting_structure": "a calculated one from the Materials Project"}, "ground_state": {"method": "r²SCAN", "program": "dft", "energy_above_hull_meV_per_atom": 12, "magnetic_order": "antiferromagnetic"}, "notes_on_the_results": {"notes": ["The zone's boundary is listed only where a wave doubles the cell. The softest mode there has 68% of its kinetic energy on Te and 26% on Rh. Te moves furthest.", "The forces are those of its calculated antiferromagnetic order at 0 K."]}, "run_times": {"this_property": ["r²SCAN single point, 135 runs (spin-polarised): from 63 s (14 atoms, 288 k-points) to 21 min (56 atoms, 72 k-points) on 16 vCPUs, summing to 12 h.", "phonopy, phonon spectrum and thermal properties from given force constants (7 atoms): 2 s on 4 vCPUs (Intel Xeon).", "phonopy, phonon density of states from given force constants (7 atoms): 1 s on 4 vCPUs (Intel Xeon).", "phonopy, phonon dispersion from given force constants (7 atoms): 1 s on 4 vCPUs (Intel Xeon).", "Together these used 194 vCPU-hours."]}}